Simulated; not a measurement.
{"formula": "YbVO4", "space_group": "I4_1/amd", "property": "the optical frequencies, with the atoms that move in each", "method": {"name": "lattice dynamics at Γ, starting from the crystal as relaxed in HSE06+D3", "program": "Our DFT code for the ground state", "in_general": "The harmonic frequencies at the zone centre of the primitive cell are calculated in the ground state's own method and magnetic order, for a metal or an insulator. They leave out the longitudinal shift, anharmonicity and the rest of the zone, so they can't show that a crystal is stable. Against 15 or more crystals' measurements, r²SCAN's and HSE06's highest frequency was typically 2 or 3% off, more if soft. Our DFT code gives the force constants, or VASP the forces on displaced atoms, from which our own scripts take them. The scripts impose the crystal's symmetry and the acoustic sum rule, and find the modes."}, "values": {"lowest_optical_vibration_at_Γ_in_cm⁻¹": null, "highest_vibration_at_Γ_without_the_longitudinal_shift_in_cm⁻¹": null}, "structure": {"origin_choice": 2, "cell": {"a": 6.995, "c": 6.192}, "sites": [["Yb", "4a", 0, 0.75, 0.125], ["V", "4b", 0, 0.25, 0.375], ["O", "16h", 0, 0.0641, 0.201]], "relaxed_in": "HSE06+D3", "starting_structure": "a calculated one from the Materials Project"}, "notes_on_the_results": {"notes": ["Optical vibrations: no result. Its electrons found their state only from a start with a U, so the response's own runs could settle in another."]}}